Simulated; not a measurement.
{"formula": "Cr3B2", "space_group": "P4/mbm", "property": "surface energy and work function", "of": {"face": "(2 0 1)", "termination": "B, with Cr at 0.17 Å beneath it as cut"}, "method": {"name": "r²SCAN on a slab", "program": "dft", "known_error": "In our r²SCAN tests on four faces of Fe and Ni, work functions were 0.25 to 1.0 eV too low, and Fe's mean surface energy matched measurement; other magnets' are untested."}, "notes": ["The slab was started in the crystal's magnetic order, and no other was tried at the face.", "The surface stress is rough: in our test on one face of a metal, it went from 0.8 to 1.9 N/m with the mesh and the thickness.", "The moments are sizes, for each element's outermost atoms, however deep those lie. Each is within a sphere whose radius is about 0.4 of its atom's shortest bond, so a change in that bond at the face changes the value by that alone.", "The cut breaks 45.0 Cr–Cr (2.50 to 2.91 Å) and 36.0 Cr–B (2.18 to 2.24 Å) bonds per nm², for the two new faces together.", "The slab is bare and stoichiometric. A learned potential (PET-OMat) chose its cut and starting positions, from which r²SCAN relaxed it. A reconstruction may have been missed, and no other thickness was tried.", "The remaining notes are on the crystal's structure and ground state.", "r²SCAN puts the magnetic metals Cr, Fe and Co too low in energy beside many of their compounds, so one that has been made can seem unstable, most of all where that element is among its competing phases.", "r²SCAN can give a metal moments that are too large, or that the real one lacks, and can choose the wrong order."], "caution": "The crystal's structure or ground state is in some doubt; see the notes after the results.", "structure": {"cell": {"a": 5.561, "c": 2.874}, "sites": [["Cr", "2a", 0, 0, 0], ["Cr", "4h", 0.1766, 0.6766, 0.5], ["B", "4g", 0.3853, 0.8853, 0]], "relaxed_in": "r²SCAN", "starting_structure": "a calculated one, made by putting other elements into a structure from the Materials Project or the Crystallography Open Database and relaxing it with the learned potential PET-OMat", "slab": {"atoms": 120, "thickness_A": 12.0, "surface_cell": {"a": 9.74, "b": 9.74, "gamma": 69.6}}}, "values": {"surface_energy_J_per_m2": 2.97, "work_function_eV": 4.92, "tensile_surface_stress_averaged_over_directions_N_per_m": 0.7, "outer_atoms_move_out_from_slab_middle_A": {"B": 0.0}, "moment_within_spheres_of_topmost_atoms_μB": {"Cr": 1.85}, "their_moment_within_spheres_in_the_crystal_μB": {"Cr": {"least": 0.18, "greatest": 0.81}}}, "ground_state": {"method": "r²SCAN", "program": "dft", "energy_above_hull_meV_per_atom": 34, "magnetic_order": "ferrimagnetic"}, "notes_on_the_results": {"notes": ["The remaining notes are on the crystal's structure and ground state.", "In its magnetic order, a distortion shifts atoms by up to 0.01 Å, which is averaged out in the structure that is given."]}, "run_times": {"this_property": ["The learned potential PET-OMat, first guess at the structure, which DFT may not use (20 atoms): 7 s on 4 vCPUs (Intel Xeon).", "The learned potential PET-OMat, screening and relaxations of candidate slabs, 4 runs: from 90 s (at most 96 atoms, 1 face) to 3.1 min (at most 145 atoms, 6 faces) on 16 vCPUs, summing to 7.9 min.", "r²SCAN relaxation in a fixed cell, 5 runs (spin-polarised, cell with vacuum): from 87 s (40 atoms, 65 k-points, 5 steps) to 8.8 min (120 atoms, 16 k-points, 6 steps) on 16 vCPUs (AMD EPYC), summing to 18 min.", "r²SCAN single point, 8 runs (spin-polarised): from 48 s (20 atoms, 1,197 k-points) to 7.8 min (120 atoms, 36 k-points, cell with vacuum) on 16 vCPUs (AMD EPYC), summing to 20 min.", "Together these used 12 vCPU-hours.", "These runs were for 5 cuts of its faces together."]}}